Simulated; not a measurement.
{"formula": "Au5Bi", "space_group": "Cmmm", "property": "band gap", "method": {"name": "HSE06, without phonons or spin–orbit coupling, but for the values that name the coupling", "program": "dft", "known_error": "In our tests HSE06 closed several narrow gaps, of up to 0.3 eV, and an optical one of 0.75 eV. A zero can also be false where the real crystal has a lower symmetry."}, "structure": {"cell": {"a": 4.464, "b": 12.425, "c": 4.212}, "sites": [["Au", "2a", 0, 0, 0], ["Au", "4i", 0, 0.324, 0], ["Au", "4j", 0, 0.1692, 0.5], ["Bi", "2c", 0.5, 0, 0.5]], "relaxed_in": "r²SCAN", "starting_structure": "a calculated one from the Alexandria database"}, "values": {"band_gap_eV": 0.0, "band_gap_with_spin_orbit_eV": 0.0}, "ground_state": {"method": "r²SCAN", "program": "dft", "energy_above_hull_meV_per_atom": 89, "band_gap_eV": 0.0, "band_gap_with_spin_orbit_eV": 0.0, "magnetic_order": "none"}, "notes_on_the_results": {"notes": ["When HSE06 is made self-consistent with spin–orbit coupling, there is still no gap."]}, "run_times": {"this_property": ["HSE06 single point with band energies (6 atoms, 189 k-points, bands at 12 k-points): 26 s on 16 vCPUs (AMD EPYC).", "r²SCAN+SOC single point with band energies (6 atoms, 216 k-points, with a search for the band edges over many further k-points): 19 s on 16 vCPUs (AMD EPYC).", "HSE06+SOC single point with band energies (6 atoms, 189 k-points, bands at 4 k-points): 3.2 min on 16 vCPUs (AMD EPYC).", "Together these used 63 vCPU-minutes."]}}